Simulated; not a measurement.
{"property": "segregation of a dopant, solute or vacancy to a planar fault", "host": "Ag", "host_structure": "fcc", "fault": "intrinsic stacking fault on (1 1 1)", "guest": "P on a site of Ag", "series": ["Guests on sites of Ag at the intrinsic stacking fault on (1 1 1) in fcc Ag"], "definition": "A segregation energy is that of the cell with the guest at a site, less that with it at the reference, 13.1 Å from the fault's middle. A negative one means that the fault binds the guest.", "method": "r²SCAN in VASP 6.6.1, with plane waves and PAW, in a fixed periodic cell of 132 sites, in which the faults lie 26 Å apart and the guest 10.1 Å from its images. The learned potential PET-MAD, which knows no charge, relaxed 15 starts, with the guest or its neighbours pushed off each site. r²SCAN relaxed every atom, from each ideal site, with no shake to break a start's symmetry. It took the PAW files Ag and P, and our own optimiser moved the atoms. Any Bader charges are critic2's, on VASP's grid, and any moments are within the PAW spheres. The plane waves had a cutoff of 350 eV, with Gaussian smearing of 0.2 eV, and energies are taken to zero width. It was relaxed on 4×4×1 k-points, and its energy is on 6×6×2. Each final structure was run with and without spin, on the coarser mesh, and the lower state kept. PBEsol and RPBE repeated the main sites as single points on r²SCAN's structures, at 350 and 350 eV. The structures were scaled by 0.987 for PBEsol and 1.026 for RPBE, which brings the pure host to that functional's own volume. There is no spin–orbit coupling, and no vibration or temperature. Neighbours are listed out to 3.54 Å, or to 1.22 times the nearest one's distance if that is more. The clean fault's and the perfect crystal's values are from smaller cells, with their own meshes and cutoffs.", "known_errors": "No segregation energy has been checked directly. The changes that they imply in an intrinsic fault's energy missed their check against four measured alloys of Cu and Ag, with 5 to 10% of solute: all fell, as measured, but the median error was 75% (8 mJ/m²), and the three of Cu fell too far. Wider or longer cells, or denser k-meshes, moved the energies of ten substitutional solutes in nonmagnetic elemental metals by 0.005 eV (5%) on average, and at most by 0.02. Larger cells weren't tried in compounds. A search with three times the starts and no symmetry changed one of 13 cases drawn at random, none of them an interstitial, by over 0.01 eV. That was Ni in TiN, by 0.06, which can leave its site in several directions. A metal's expansion is an estimate, corrected by the finer mesh's stress and a guessed stiffness, and can differ by 0.05 Å from its relaxed structure's. Any checks and tests that are quoted were made in another program, our DFT code, on like cells. On six nonmagnetic solutes in metals, the two programs' segregation energies differed on average by 0.005 eV (6%) in r²SCAN, and 0.006 (9%) in PBEsol and RPBE.", "segregation_energy_on_the_site_nearest_the_fault's_middle_eV": {"r2SCAN": -0.044, "PBEsol": -0.071, "RPBE": -0.022}, "agreement": "The methods agree on the sign. They span 0.049, or 107% of their mean size.", "sites": [{"height_ang": -1.19, "segregation_energy_eV": {"r2SCAN": -0.044, "PBEsol": -0.071, "RPBE": -0.022}, "r2SCAN": {"without_the_guest": {"stacking": "hexagonal", "neighbours_ang": "9 Ag at 2.905, 3 Ag at 2.912"}, "neighbours_ang": "12 Ag at 2.895", "move_off_the_site_ang": 0.01, "bader_charge_e": -0.5, "segregation_on_the_coarser_mesh_eV": -0.035}}, {"height_ang": -3.57, "segregation_energy_eV": {"r2SCAN": -0.019, "PBEsol": -0.035, "RPBE": -0.007}, "r2SCAN": {"without_the_guest": {"stacking": "cubic", "neighbours_ang": "12 Ag at 2.905"}, "neighbours_ang": "12 Ag at 2.893", "move_off_the_site_ang": 0.0, "bader_charge_e": -0.5, "segregation_on_the_coarser_mesh_eV": -0.007}}, {"height_ang": -5.94, "segregation_energy_eV": {"r2SCAN": -0.006}, "r2SCAN": {"without_the_guest": {"stacking": "cubic", "neighbours_ang": "12 Ag at 2.904"}, "neighbours_ang": "12 Ag at 2.893", "move_off_the_site_ang": 0.0, "bader_charge_e": -0.5, "segregation_on_the_coarser_mesh_eV": -0.005}}, {"height_ang": -10.68, "segregation_energy_eV": {"r2SCAN": -0.001}, "r2SCAN": {"without_the_guest": {"stacking": "cubic", "neighbours_ang": "12 Ag at 2.904"}, "neighbours_ang": "12 Ag at 2.893", "move_off_the_site_ang": 0.0, "bader_charge_e": -0.5, "segregation_on_the_coarser_mesh_eV": -0.001}}, {"height_ang": -13.05, "role": "the reference", "stands_at_eV": 0.0, "r2SCAN": {"without_the_guest": {"stacking": "cubic", "neighbours_ang": "12 Ag at 2.904"}, "neighbours_ang": "12 Ag at 2.893", "move_off_the_site_ang": 0.0, "bader_charge_e": -0.5}}], "change_in_the_fault's_energy_for_each_percent_of_those_sites_mJ_per_m2": {"about": "It's an estimate for dilute guests spread at random, with no segregation. One part sums the energies on the 6 atomic planes of Ag nearest the fault, and is uncertain by about 0.7, from the reference alone. The other is from the clean fault's energies in our DFT code under biaxial strains of ±2%, as each per cent changes the lattice by −0.016%, taken as alike along all axes.", "r2SCAN": -3.1, "its_parts": {"from_the_sites": -3.0, "from_the_lattice": 0.0}}, "relaxation_volume_at_the_reference_from_the_cell's_pressure_r2SCAN_ang3": -0.8, "clean_fault_r2SCAN": {"energy_mJ_per_m2": 19.3, "expansion_along_the_normal_ang": 0.02, "volume_for_each_site_ang3": 17.33}, "perfect_crystal_r2SCAN": {"space_group": "Fm-3m (225)", "unstrained_cell_to_which_the_indices_refer": {"a_ang": 4.106, "b_ang": 4.106, "c_ang": 4.106, "alpha": 90.0, "beta": 90.0, "gamma": 90.0}, "bulk_modulus_at_fixed_shape_and_sites_GPa": 103}, "structures_r2SCAN": {"about": "The atoms are those nearest the guest, in Å from it, with z along the fault's normal.", "cell_ang": [[8.711, -5.029, 0.0], [0.0, 10.058, 0.0], [0.0, 0.0, 26.105]], "at_a_height_of_-1.19_ang": ["P 0.000 0.000 0.000", "Ag 1.446 0.835 2.361", "Ag 0.000 -1.669 2.361", "Ag -1.446 0.835 2.361", "Ag 1.444 0.834 -2.364", "Ag 0.000 -1.668 -2.364", "Ag -1.444 0.834 -2.364", "Ag 1.446 2.509 -0.004", "Ag 2.896 -0.003 -0.004", "Ag -1.450 -2.507 -0.004", "Ag 1.450 -2.507 -0.004", "Ag -2.896 -0.003 -0.004", "Ag -1.446 2.509 -0.004", "Ag -2.916 -1.684 2.381", "Ag 2.916 -1.684 2.381", "Ag 0.000 3.367 2.381", "Ag -2.918 -1.684 -2.389", "Ag 2.918 -1.684 -2.389", "Ag 0.000 3.369 -2.389", "Ag 0.000 0.000 4.742", "Ag 2.898 3.350 2.374", "Ag 4.350 0.834 2.374", "Ag 4.353 2.513 -0.006", "Ag -1.453 -4.185 2.374", "Ag 0.000 -5.026 -0.006", "Ag 1.453 -4.185 2.374", "Ag -4.350 0.834 2.374", "Ag -4.353 2.513 -0.006", "Ag -2.898 3.350 2.374", "Ag 2.894 3.350 -2.382"], "at_the_reference": ["P 0.000 0.000 0.000", "Ag 1.445 0.834 -2.362", "Ag -1.445 -0.834 2.362", "Ag 1.445 -0.834 2.362", "Ag 0.000 -1.668 -2.362", "Ag 0.000 1.668 2.362", "Ag -1.445 0.834 -2.362", "Ag 1.446 2.505 0.000", "Ag 2.893 0.000 0.000", "Ag -1.446 -2.505 0.000", "Ag 1.446 -2.505 0.000", "Ag -2.893 0.000 0.000", "Ag -1.446 2.505 0.000", "Ag 2.918 1.685 2.383", "Ag -2.918 -1.685 -2.383", "Ag 0.000 -3.369 2.383", "Ag 2.918 -1.685 -2.383", "Ag -2.918 1.685 2.383", "Ag 0.000 3.369 -2.383", "Ag -4.348 -0.832 2.370", "Ag 2.894 3.350 -2.370", "Ag -2.894 -3.350 2.370", "Ag 4.348 0.832 -2.370", "Ag -1.454 -4.181 -2.370", "Ag 2.894 -3.350 2.370", "Ag 1.454 -4.181 -2.370", "Ag 4.348 -0.832 2.370", "Ag -4.348 0.832 -2.370", "Ag -1.454 4.181 2.370", "Ag -2.894 3.350 -2.370"]}, "run_times": ["r²SCAN relaxation of the perfect crystal, in VASP (1 atoms): 360 s on 16 vCPUs (AMD EPYC).", "r²SCAN relaxation of a fault, with single points of it and of the perfect crystal, in VASP (11 atoms): 1,872 s on 32 vCPUs (AMD EPYC).", "a search of a guest's sites and forms on the learned potential PET-MAD (132 atoms): 92 s on 16 vCPUs (AMD EPYC).", "r²SCAN runs of the wide cell without a guest, in VASP, 2 runs (132 atoms): 2,876 to 11,358 s each on 32 vCPUs (Intel Xeon).", "r²SCAN relaxation and single point of a guest at one site, in VASP, 5 runs (132 atoms): 3,063 to 6,228 s each on 32 vCPUs (AMD EPYC).", "PBEsol search for the perfect crystal's volume, in VASP (1 atoms): 79 s on 16 vCPUs (AMD EPYC).", "PBEsol single points on r²SCAN's structures, in VASP, 3 runs (132 atoms): 2,389 to 3,230 s each on 32 vCPUs (AMD EPYC).", "RPBE search for the perfect crystal's volume, in VASP (1 atoms): 108 s on 16 vCPUs (AMD EPYC).", "RPBE single points on r²SCAN's structures, in VASP, 3 runs (132 atoms): 3,628 to 3,799 s each on 32 vCPUs (AMD EPYC)."]}